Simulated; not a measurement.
{"formula": "La4Ga2Ge5", "space_group": "P2/m", "property": "optical response and colour of a metal", "method": {"name": "r²SCAN", "program": "dft", "known_error": "In our tests on 21 metals, its reflectance near 633 nm missed the measured one by 4 percentage points in the median, but by 19 to 28 in copper, TiN and AuAl₂, and in an earlier test by 38 in VN."}, "notes": ["The spectrum is that of independent particles, without local fields or spin–orbit coupling. The free electrons' damping isn't calculated, but taken as 0.1 eV. The transitions between bands are smeared by 0.1 eV, and their lifetimes, which would smooth peaks and dips, are left out.", "A reflectance is a flat surface's at normal incidence, and the colour is that of its mirror reflection in daylight. They and ε are means over polarisations. The film is free-standing and has that mean ε, and the sunlight is AM1.5G. The sphere is far smaller than the wavelength, and a value for a range is a mean over photon energy. The dip is the lowest clear local minimum from 390 to 750 nm, and its place is only rough.", "r²SCAN misplaces the f levels of La, so the transitions from or to them are unreliable.", "The lowest plasmon is taken as the first energy at which ε₁ rises through zero with an ε₂ under 2, or under 5 if that zero is sharp. The strongest peak of energy loss can lie far higher. Over 8 eV ε₁ often grazes zero, so the plasmon can be many eV wide, and another zero could have counted. Its energy hasn't been tested against measurement."], "structure": {"cell": {"a": 7.225, "b": 4.499, "c": 8.29, "beta": 91.55}, "sites": [["La", "2m", 0.2436, 0, 0.3717], ["La", "2m", 0.2645, 0, 0.8694], ["Ga", "2n", 0.4131, 0.5, 0.6246], ["Ge", "1b", 0, 0.5, 0], ["Ge", "2n", 0.0666, 0.5, 0.646], ["Ge", "2n", 0.3925, 0.5, 0.1195]], "relaxed_in": "r²SCAN", "starting_structure": "a guess, made by putting other elements into a known structure and scaling its cell"}, "values": {"unscreened_plasma_energy_of_free_electrons_eV": 2.94, "least_unscreened_plasma_energy_over_polarisations_eV": 2.34, "polarisation_of_plasmon_and_onset": "in the direction in which the crystal conducts best", "lowest_plasmon_eV": 13.53, "interband_onset_eV": null, "reflectance_percent": {"450 nm": 48, "550 nm": 48, "633 nm": 52, "650 nm": 53}, "permittivity_at_633_nm": {"ε1": -0.27, "ε2": 20}, "dip_in_reflectance": {"wavelength_nm": 520, "reflectance_percent": 47}, "interband_ε2": {"0.5 eV": 41, "0.75 eV": 30, "1 eV": 29, "1.25 eV": 31, "1.5 eV": 28, "2 eV": 19, "3 eV": 14, "5 eV": 8.9}, "plasmonic_quality_−ε1/ε2_at_633_nm": 0.01, "colour_CIELAB": {"L*": 75, "a*": 3, "b*": 1, "C*": 3}, "sunlight_absorbed_by_an_opaque_piece_percent": 46, "daylight_through_a_10_nm_film_percent": 27, "width_of_hyperbolic_range_eV": 0.0, "absorption_of_a_small_sphere_in_water_um2_per_um3": {"400 to 700 nm": 14, "700 to 1350 nm": 5.0}, "mean_interband_ε2_from_800_to_2500_nm": 31}, "ground_state": {"method": "r²SCAN", "program": "dft", "energy_above_hull_meV_per_atom": 35, "magnetic_order": "none"}, "notes_on_the_results": {"notes": ["The free electrons' plasma energy is 2.94 eV (3.8 nearly perpendicular to the ab plane, 2.5 along b and 2.3 at 3° from a). The plasmon is given for light polarised in the direction in which the crystal conducts best. That polarisation's ε₁ first rises through zero at 0.82 eV, but with an ε₂ of 34 that is too damped to count as a plasmon. The lowest zero that is sharp, or has little loss, is the plasmon at 13.53 eV.", "For light polarised in the direction in which the crystal conducts best, the ε₂ of the transitions between bands is already over 1 at 0.3 eV, the lowest energy that is looked at, so no onset is given. A clear window, in which it stays under 1 just above the plasmon, is looked for only where the plasmon lies under 5 eV.", "At 633 nm, by axis, ε is −2.4 + 25i at 44° from c, −0.32 + 22i at 42° from a and 2.0 + 12i along b. Depending on the polarisation, the reflectance runs from 42 to 59%, a contrast of 18 points by the unrounded values.", "The absorption of a small sphere of it in water has no strong, clear peak between 0.5 and 5 eV, but rises to 57 μm² per μm³ by 5 eV. The sphere's plasmon needs ε₁ near −3.5 and a small ε₂.", "From 1.52 eV to 5.54 eV, ε₁ is negative for one polarisation and positive for another, and that is the widest of several such stretches. But to count as hyperbolic it has to be larger in size than ε₂ in both, and no such range is 0.05 eV wide. Within that stretch it comes nearest at 3.53 eV, where ε is −4.7 + 14i at 23° from c and 4.6 + 14i along b."]}, "run_times": {"this_property": ["r²SCAN single point with independent-particle optics (11 atoms, 216 k-points, 194 bands, k·p interpolation between the k-points): 80 s on 16 vCPUs (AMD EPYC)."]}}